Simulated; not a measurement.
{"formula": "Cs2Na2NpS4", "space_group": "C2/m", "property": "band gap", "method": {"name": "HSE06, without phonons or spin–orbit coupling", "program": "dft", "known_error": "We have no test on such magnets, and in our tests on four magnetic dioxides of actinides HSE06 missed the measured gap by 0.3 eV on average."}, "notes": ["Whether the gap is direct is judged in the zone of the magnetic cell, which is twice as large as the crystal's primitive cell and folds its bands.", "Spin–orbit coupling, which is left out, splits a partly filled f shell, and may change this gap markedly.", "The remaining notes are on the crystal's structure and ground state.", "A partly filled 5f shell has several states in r²SCAN, and a calculation can end in one that is up to 0.1 eV per atom above the lowest, with another gap and another ranking of the magnetic orders.", "The ground state's moments on neptunium are the spins alone, without the orbital moments that spin–orbit coupling brings. The real moments on neptunium, and their order, may be quite different, or they may vanish.", "r²SCAN puts the filled 5f levels of neptunium too high and the empty ones too low, so the real gap may be much wider than r²SCAN's.", "r²SCAN+rVV10 can choose the wrong magnetic order, or give one to a crystal that really has none."], "values": {"band_gap_eV": 2.67, "gap_type": "indirect", "least_direct_gap_eV": 2.78, "band_gap_with_spin_orbit_eV": null}, "structure": {"cell": {"a": 15.907, "b": 4.275, "c": 8.007, "beta": 110.09}, "sites": [["Cs", "4i", 0.1368, 0, 0.5582], ["Na", "4i", 0.3205, 0, 0.0297], ["Np", "2a", 0, 0, 0], ["S", "4i", 0.1805, 0, 0.1627], ["S", "4i", 0.4927, 0, 0.2195]], "relaxed_in": "r²SCAN+rVV10", "starting_structure": "a calculated one from the Alexandria database"}, "ground_state": {"method": "r²SCAN+rVV10", "program": "dft", "energy_above_hull_meV_per_atom": 44, "band_gap_eV": 1.35, "band_gap_with_spin_orbit_eV": 1.2, "magnetic_order": "antiferromagnetic"}, "notes_on_the_results": {"notes": ["HSE06 with spin–orbit coupling isn't set up here for magnets. The change that the coupling makes in r²SCAN+rVV10 would leave a gap of 2.52 eV, but what it does to this partly filled shell there needn't hold in HSE06."]}, "run_times": {"this_property": ["HSE06 single point with band energies, 2 runs (18 atoms, 18 k-points, bands at 7 k-points, spin-polarised): 7.9 to 12 min each on 32 vCPUs (Intel Xeon).", "PBEsol+U single point, 2 runs (18 atoms, 8 k-points, spin-polarised): 43 s to 4.8 min each on 4 vCPUs (Intel Xeon).", "PBEsol+U search for the lowest filling of the orbitals (18 atoms, 8 k-points, spin-polarised, light settings): 9.3 min on 4 vCPUs (Intel Xeon).", "Together these used 12 vCPU-hours."]}}